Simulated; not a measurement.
{"formula": "C4H12CuN2O4", "space_group": "P2_1/c", "property": "refractive index and optical absorption", "method": {"name": "r²SCAN+rVV10 by independent particles, moved to HSE06's gap, without excitons, local fields, phonons or spin–orbit coupling", "program": "dft", "known_error": "We have no test on magnets, and in our tests on 54 other crystals with direct gaps over 1.2 eV, it missed the refractive index measured below the gap by 3% on average."}, "notes": ["In a magnet one shift for all transitions is crude, and those within an ion's own shell, which colour many such crystals, are missing. Local fields, which are strong in a molecule or a molecular ion, would lower the index most along its bonds, and can halve the birefringence, though they hardly changed a carbonate's.", "The onsets share the error of HSE06's gap. In our tests on nine magnetic oxides of copper, HSE06's gap was always wider than the measured one, by 1.4 eV on average.", "Coordinates of k are in the reciprocal axes of the conventional cell.", "The remaining notes are on the crystal's structure and ground state.", "r²SCAN binds monovalent Cu in oxides too weakly against divalent Cu and the metal, by about 0.1 eV for each Cu atom in our test against measurement. So it makes Cu₂O unstable against CuO and Cu, though the real one is stable.", "Without a U, the gap in r²SCAN+rVV10 of a compound with moments on an open d shell can be several times too narrow.", "r²SCAN+rVV10 can choose the wrong magnetic order, or give one to a crystal that really has none."], "caution": "Some of these results are doubtful; see the notes after them.", "structure": {"cell": {"a": 5.342, "b": 10.172, "c": 7.052, "beta": 105.26}, "sites": [["N", "4e", 0.1027, 0.0137, 0.7536], ["H", "4e", 0.0093, 0.088, 0.6644], ["H", "4e", 0.0695, 0.5724, 0.1763], ["H", "4e", 0.298, 0.0324, 0.7861], ["H", "4e", 0.2901, 0.2426, 0.3718], ["H", "4e", 0.4323, 0.1711, 0.1987], ["H", "4e", 0.4989, 0.6049, 0.0612], ["Cu", "2a", 0, 0, 0], ["C", "4e", 0.3014, 0.7148, 0.5847], ["C", "4e", 0.466, 0.1958, 0.3542], ["O", "4e", 0.082, 0.7392, 1.0044], ["O", "4e", 0.3392, 0.5919, 0.6199]], "relaxed_in": "r²SCAN+rVV10", "starting_structure": "a measured one from the Crystallography Open Database"}, "values": {"refractive_index_at_long_wavelengths": 1.59, "electronic_permittivity": 2.54, "refractive_index_at_589_nm": 1.61, "refractive_index_at_589_nm_by_polarisation": {"at 12° from c": 1.53, "along b": 1.64, "at 28° from a": 1.65}, "birefringence_at_long_wavelengths": 0.109, "birefringence_at_589_nm": 0.115, "abbe_number": 56, "onset_of_direct_absorption_at_1_per_μm_eV": 4.81, "onset_above_band_gap_eV": 0.89, "onset_of_direct_absorption_at_10_per_μm_eV": 6.15, "direct_absorption_at_589_nm_per_μm": 0, "efficiency_of_an_ideal_solar_cell_0.5_μm_thick_by_direct_absorption_percent": 0.0}, "ground_state": {"method": "r²SCAN+rVV10", "program": "dft", "energy_above_hull_meV_per_atom": 79, "magnetic_order": "ferromagnetic", "kind_of_order_is_decided_in_this_method": false}, "notes_on_the_results": {"notes": ["Every transition is moved up by 2.34 eV, which makes the least direct gap 4.73 eV, as in HSE06. The band gap in HSE06 is 3.92 eV, and without a phonon or the flip of a spin nothing is absorbed between the two.", "The transition across r²SCAN+rVV10's least direct gap, at the zone-boundary point k = (0.5, 0, 0), is forbidden or nearly so: its Kane energy 2|p|²/m is under 0.01 eV. The first transition at that point whose mean Kane energy is 1 eV or more lies 1.63 eV higher.", "Some polarisation reaches 1 per μm at 4.77 eV, but from 4.97 to 5.46 eV none does, and only at 5.53 eV do they all. The first polarisation lies along b and the last along b, 0° apart. In between, the strongest absorption falls back to 0.00 per μm, at 5.12 eV.", "Up to 12 eV, the mean ε₂, smoothed by 0.1 eV, has peaks of 2.5 at 6.4 eV, 0.92 at 7.5 eV, 2.4 at 9.2 eV and 2.7 at 11.5 eV.", "A weaker band lies below the main absorption, and the onset at 1 per μm may be either's.", "The remaining notes are on the crystal's structure and ground state.", "Its volume ends 8% smaller and its cell's c ends 6% shorter than in the measured structure from which it began. The calculation leaves out thermal and zero-point expansion.", "The magnetic order is undecided, since the lowest states are too close to rank with confidence.", "The gap depends on the order: in r²SCAN+rVV10 and on the same k-points, another state, with opposed spins and no net moment, has a gap that is 0.16 eV wider."]}, "run_times": {"this_property": ["HSE06 single point with band energies (46 atoms, 24 k-points, bands at 5 k-points, spin-polarised): 51 s on 16 vCPUs (AMD EPYC).", "r²SCAN+rVV10 single point with independent-particle optics (46 atoms, 120 k-points, 181 bands, k·p interpolation between the k-points, spin-polarised): 83 s on 16 vCPUs (AMD EPYC).", "r²SCAN+rVV10 single point with independent-particle optics (46 atoms, 120 k-points, 1 k-point for the optics, 58 empty bands, spin-polarised): 64 s on 16 vCPUs (AMD EPYC).", "Together these used 53 vCPU-minutes."]}}